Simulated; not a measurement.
{"material": "amorphous Al₅₉Sc₃₄Hf₇ oxide", "nominal_atomic_percent": {"Al": 23.27, "Hf": 2.76, "O": 60.55, "Sc": 13.41}, "how_its_cells_were_made": "The learned potential PET-MAD-S 1.6 cooled 6 melts of about 100 atoms (starting temperature 3100 to 3600 K) at 68 to 220 K/ps, with its pressure corrected to DFT's, to 45% of their starting temperature, and then to 300 K in a few ps. VASP, in r²SCAN+rVV10 without spin, then relaxed each glass's atoms and volume at 0 K. Springs kept the hot anions from pairing. So fast a quench leaves more disorder than a real glass has, and the composition may really crystallise or unmix.", "cell": "Number 6 of 6. One cell's values scatter about the glass's.", "atoms_in_the_cell": {"Al": 24, "Hf": 3, "O": 63, "Sc": 14}, "structure": {"method": "A learned potential's quench, last relaxed in r²SCAN+rVV10 by our DFT code.", "cubic_cell_side_angstrom": 10.475, "positions_angstrom": {"Al": [[6.21, 0.85, 9.28], [5.16, 9.29, 10.41], [9.28, 1.98, 8.74], [1.65, 1.16, 8.8], [3.72, 6.39, 3.63], [0.31, 9.84, 0.82], [9.79, 4.26, 1.98], [5.85, 9.75, 2.8], [8.65, 5.97, 9.88], [1.32, 8.71, 3.8], [9.79, 3.52, 5.12], [5.24, 10.05, 7.08], [3.32, 3.37, 8.69], [0.1, 2.18, 0.7], [3.89, 9.57, 4.71], [2.89, 1.67, 6.05], [0.92, 8.49, 9.01], [8.52, 6.47, 2.73], [2.61, 8.05, 1.39], [6.15, 3.96, 9.6], [8.82, 9.93, 3.39], [3.31, 7.33, 6.69], [0.52, 4.47, 9.73], [0.85, 5.66, 3.74]], "Hf": [[4.56, 4.64, 6.45], [6.7, 4.38, 3.84], [7.42, 8.02, 5.17]], "O": [[8.45, 9.87, 5.36], [5.69, 8.82, 4.33], [10.14, 4.91, 6.1], [5.3, 5.81, 3.08], [2.45, 5.28, 3.12], [1.02, 3.77, 1.02], [10.47, 8.78, 7.43], [1.12, 8.75, 2.02], [4.37, 0.68, 5.78], [3.07, 1.89, 9.56], [9.94, 8.69, 10.1], [2.98, 3.25, 6.94], [3.13, 8.05, 3.36], [9.32, 0.6, 7.64], [2.1, 9.7, 5.04], [8.56, 7.11, 6.69], [7.95, 7.53, 9.19], [3.56, 6.54, 1.19], [1.31, 10.18, 9.64], [6.35, 5.51, 6.44], [9.17, 1.5, 10.38], [0.52, 2.61, 9.15], [4.3, 0.12, 3.12], [5.07, 4.75, 0.27], [6.29, 2.74, 2.71], [10.22, 6.03, 2.43], [5.5, 0.58, 0.61], [5.0, 3.72, 8.29], [7.27, 5.17, 8.96], [5.19, 7.55, 9.79], [10.15, 5.77, 8.71], [10.09, 1.81, 5.28], [6.8, 2.4, 9.96], [6.58, 8.7, 7.05], [3.58, 2.65, 1.91], [9.41, 4.52, 0.17], [7.32, 9.96, 9.65], [3.56, 9.36, 0.74], [0.05, 10.16, 3.91], [2.39, 4.66, 9.52], [1.2, 0.96, 1.41], [7.7, 6.18, 4.32], [7.99, 3.45, 5.2], [0.24, 3.95, 3.72], [2.47, 2.04, 4.39], [6.52, 0.91, 7.43], [4.12, 8.79, 6.38], [1.72, 0.89, 7.11], [5.05, 3.56, 4.89], [1.83, 7.6, 10.26], [4.29, 6.29, 7.77], [8.5, 3.03, 7.63], [1.94, 7.33, 7.77], [9.55, 2.41, 2.18], [3.54, 6.14, 5.39], [7.87, 6.66, 1.02], [4.82, 10.18, 8.82], [7.26, 0.31, 3.03], [8.12, 4.63, 2.47], [6.08, 8.63, 1.44], [0.79, 7.17, 4.72], [8.41, 8.22, 3.28], [9.19, 10.11, 1.62]], "Sc": [[0.75, 1.68, 3.46], [7.58, 1.67, 1.44], [3.46, 0.88, 0.92], [3.02, 4.42, 1.33], [8.22, 4.9, 6.95], [5.68, 6.49, 1.15], [0.25, 10.36, 6.05], [6.29, 6.95, 8.14], [8.11, 8.71, 0.54], [8.47, 9.13, 8.04], [8.02, 1.49, 6.25], [3.31, 6.57, 9.53], [4.49, 2.1, 3.58], [0.11, 6.77, 6.77]]}}, "density": {"method": "The volume that VASP's r²SCAN+rVV10 gave after the learned potential's quench.", "known_error": "It was 4% from the measured density (root mean square) in 45 oxide glasses and dense films.", "g_per_cm3": 4.08}, "thermal_conductivity": {"method": "Calculated by the harmonic theory of Allen and Feldman, in r²SCAN+rVV10 without spin, by our plane-wave PAW DFT code. That relaxed the cell's atoms again at its volume, to 0.003 eV/Å, and found its force constants by perturbation theory, at 500 eV and Γ. They were interpolated to 4×4×4 wavevectors, with the long-ranged forces of the Born charges. A mode's diffusivity sums its couplings to the others by the heat flux, and we gave that sum's delta function a Gaussian's standard deviation of 1.3 meV, which is four spacings of the lower half of the modes. The modes have Bose–Einstein statistics, and the structure is frozen at every temperature. Anharmonicity, the long free paths of sound waves, any electrons' heat and a film's interfaces are left out.", "known_error": "It usually reads low, and it failed its check on films. For about 55 bulk oxide glasses at room temperature, it gave a median 0.8 of the measured value, and 0.65 to 1.1 for eight in ten. About a quarter of those were measured as diffusivities, which we multiplied by our own heat capacities. For 19 oxide and nitride films the median was 0.8 too, but that range was 0.5 to 1.6, and it predicted the changes between one laboratory's films no better than assuming none. In–Zn and In–Ga–Zn oxides read 0.45 to 0.75, and no oxide of Hf or Zr could be checked. Other temperatures are nearly unchecked, and the cold values can be much lower still, as Si₃N₄'s was at 100 K.", "at_300_k_w_per_m_k": 1.27, "along_x_y_and_z_at_300_k_w_per_m_k": [1.23, 1.23, 1.34], "by_temperature_w_per_m_k": {"100 K": 0.5, "150 K": 0.782, "200 K": 0.996, "250 K": 1.15, "300 K": 1.27, "400 K": 1.41, "500 K": 1.49, "600 K": 1.54}}, "dielectric_response": {"method": "Perturbation theory in r²SCAN+rVV10 by our DFT code, on a shifted 2×2×2 mesh, with the ions' part from the harmonic modes at Γ. One soft mode can dominate that part in a cell.", "known_error": "These weren't themselves checked against measurements. In 356 oxide cells both constants were a median 2% above those of a method in VASP, whose static constant erred by about 25% against measured oxides. That one was 1.6 to 1.8 times too high for five of nine films with much La or Zr, and only 0.4 to 0.6 of the four highest measured constants, those of Nb₂O₅, SrTa₂O₆, LaLuO₃ and a bismuth borate.", "electronic_dielectric_constant": 3.54, "static_dielectric_constant": 13.9, "mean_born_charges_e": {"Al": 2.87, "Hf": 4.74, "O": -2.13, "Sc": 3.64}}, "notes_on_the_results": {"remarks": ["1 of the 6 melts showed Bragg peaks at first, and ended amorphous only when cooled again, faster."]}, "run_times": ["r²SCAN+rVV10 relaxation, perturbation theory with a field and Allen–Feldman sums in our DFT code (104 atoms): 515 s on 16 vCPUs (AMD EPYC)."]}